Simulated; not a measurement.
{"reaction": "[AsO₂(H₃SiO₄)(OH)]⁻ + H₄SiO₄ ⇌ [AsO₂(H₃SiO₄)₂]⁻ + H₂O", "what": "Exchange of hydroxide, oxide or water for H₄SiO₄, to give As(V) with 2 × silicate, at a net charge of −1", "ligand": {"name": "silicate", "as_a_neutral_molecule": "H₄SiO₄", "SMILES_without_its_movable_protons,_and_with_its_donors_numbered": "[O-:1][Si]([O-:2])([O-:3])[O-:4]"}, "about": "An equilibrium in water at 25 °C and infinite dilution, of the sort that decides what wet etches, cleans and polishes dissolve and keep in solution. A complex here has one central atom, and is given in its lowest form found, with whatever number of bound waters that has. Ions and ligands are crossed to fill series, so many of these species would really precipitate, polymerise or react further, or form too slowly to be seen, and none of that is considered.", "series": ["Exchange of hydroxide, oxide or water for H₄SiO₄, to give M(V) with 2 × silicate, at a net charge of −1", "Exchange of hydroxide, oxide or water for L, with a charge of 0, to give As(V) with 2 × L, at a net charge of −1", "Exchange of hydroxide, oxide or water for H₄SiO₄, to give As(V) with n × silicate, at a net charge of −1", "Exchange of hydroxide, oxide or water for H₄SiO₄, to give As(V) with 2 × silicate, at a net charge of q"], "method": {"solvent": "There are two models of the water, both inside a continuum. The fuller one gives each solute 12 explicit outer waters, beyond any that are bound to its centre. The other has no outer waters. The continuum has no hydrogen bonds, and hydrates small or highly charged ions too weakly, so without outer waters a reaction that neutralises charge is often too favourable by many powers of ten.", "structures": "The learned potential OrbMol-v2, with a cheap continuum and corrections from DFT, searched the number of bound waters, the donors, the protons' places, the shape and the conformation. The lowest forms were then relaxed in B3LYP-D4 by PySCF, in C-PCM water with SMD's radii, with def2-SVP on H to F, def2-TZVP on heavier atoms (less the main groups' f functions), and diffuse functions on N, chalcogens and halogens. They were ranked by their free energy in ωB97M-V, the main method, less 8 kJ/mol for each bound water, which is our estimate of its gain from outer waters. The lowest was given outer waters, as were any close second and any likely form with one or two more bound waters, which may last only among outer ones. The lowest of those was then taken, by that method and the potential's vibrations, or by DFT's own where those were in doubt. It's used in every method. The model with no outer waters uses the form from which that cluster was begun, which needn't be its own lowest. Except under its clusters, a species is described below as it is with no outer waters.", "outer_waters": "The learned potential searched about 250 arrangements of the outer waters on that form, and B3LYP-D4 relaxed the whole of the likeliest cluster in which the solute keeps its protons and ligands. Its vibrations are from one-sided differences of DFT's forces, less the potential's estimate of their anharmonic error. A solute X has the chemical potential of X(H₂O)₁₂, less that of (H₂O)₁₂ at a twelfth of the liquid's concentration. One minimum so stands for the liquid's many arrangements. Bound waters may come off as it relaxes, which leaves more than 12 outer ones, and those further ones are subtracted at water's own chemical potential. The solute's conformation isn't searched again among the waters, so it may keep an inner hydrogen bond that they would really open. A free ligand, or an ion with only water's ligands, usually has the mean of two or three independent searches. Any CCSD(T) value with outer waters is ωB97M-V's, plus what CCSD(T) changes in the reaction without them, in which each proton is for this counted as H₃O⁺ less H₂O. There is none if a species has another form among the waters.", "free_energies": "All methods share the terms for nuclear motion: a rigid rotor with B3LYP-D4's unscaled harmonic vibrations, from differences of its forces, with Grimme's free-rotor entropy for modes under about 100 cm⁻¹. Small imaginary wavenumbers, which waters' nearly free turns often give, count as real. The terms include the spin's multiplicity and the symmetry number, which for a complex and its clusters is that of its donors on the nearest ideal polyhedron, halved if it's chiral and its ligand isn't. A linear complex has the whole molecule's, if that is larger. Other forms, conformers and orbital degeneracy aren't counted. Solutes are at 1 mol/L, and water is the pure liquid.", "energies": "Final energies are single points by PySCF, in the def2-TZVPD basis with density fitting, in SMD's continuum of water at 25 °C, with SMD18's radii for Br and I and at least 2 Å for each metal. Elements past Kr have def2's scalar-relativistic core potentials, and there is no other relativity, no spin–orbit coupling and no counterpoise correction. The second continuum is C-PCM, with 1.2 times the van der Waals radii (1.32 Å for H, and at least 2.4 Å for metals) and no surface tensions. The values in a vacuum are on the same structures. There most ions with two or more negative charges don't bind their last electrons, which only the basis holds in. CCSD(T) is a composite estimate of its basis limit in a vacuum, with ωB97M-V's solvation energy added: Hartree–Fock in quadruple zeta, MP2's correlation extrapolated from triple and quadruple zeta (both by PySCF), and Psi4's DLPNO-CCSD(T) less its local MP2 in triple zeta, with its normal cut-offs, but for a tight one on pairs and looser ones on triples. The bases are jun-cc-pV(n+d)Z for H, B to F and Al to Cl, cc-pwCVnZ for the d block, and aug-cc-pwCVnZ less its highest diffuse shell for the heavier p block, with core potentials from Cu on. The d block's outer cores and the heavier p block's d shells are correlated, and other cores are frozen. On 14 small reactions of ours, the local approximation was 0.014 eV (0.6% of their mean size) from canonical CCSD(T) on average, and at most 0.04 eV (3%), and bound every complex a little too weakly. ωB97M-V was repeated in def2-QZVPPD, as a check of the basis. Psi4 repeated ωB97M-V as a second code, with PCMSolver's IEF-PCM on the same spheres, in the median of five tilings. It began from PySCF's orbitals in a small basis, and took from PySCF SMD's surface tensions and any core potentials' integrals.", "water": "With outer waters, a water molecule's chemical potential is the step from (H₂O)₁₂ to (H₂O)₁₃, by the means of about 16 searches of each. Without them, it's that of one molecule in the continuum, at 55.34 mol/L.", "properties": "Charges, spins and Wiberg's bond orders are of ωB97M-V's orbitals in SMD, in intrinsic atomic orbitals that are built on the free atoms' Hartree–Fock orbitals. The frontier levels are that calculation's too, where the lowest empty one is often a diffuse state, and the dipole is about the centre of mass.", "tests": "Of 464 species that were searched again with twice the starts, 13 came out over 14 kJ/mol lower with outer waters, which is 2.5 powers of ten in a constant, and 13 as much higher. The largest fall was 25 kJ/mol. Of 925 searches of outer waters on ions that had several, 1 ended over 25 kJ/mol above their middle one, or the lower of two. Such a stray is left out, but wouldn't be noticed in a complex with a ligand, which nearly always has only one. In 189 reactions with no outer waters, ωB97M-V/def2-QZVPPD was 2.9 kJ/mol from the main method on average (4.2% of their free energies' mean size). In 189 reactions with no outer waters, ωB97M-V by Psi4 was 0.9 kJ/mol from the main method on average (1.3% of their free energies' mean size).", "runs": "The runs below include those on rival forms, whose warnings needn't apply to the forms that are used."}, "results": [{"model": "with 12 outer waters", "equation": "[AsO₂(H₃SiO₄)(OH)]⁻ + H₄SiO₄ ⇌ [AsO₂(H₃SiO₄)₂]⁻ + H₂O", "known_error": "We found too few measured constants of this sort to check it. As a rough guide, this is the check of our binding constants. Against 553 binding constants that were measured, or follow from measured constants, ωB97M-V's values with 12 outer waters were 2.5 powers of ten off on average (50% of their mean size), with a mean error of +1.8.", "scatter": "Independent searches of one solute's outer waters scatter by about 6 kJ/mol, which here is a standard deviation of about 1.5 in the value.", "log₁₀ K of exchange": {"ωB97M-V": -3.3, "PBE0-D3(BJ)": -4.1, "r²SCAN-D4": -4.8, "CCSD(T)": -3.4}, "agreement": "The 4 methods agree in sign, and span 1.5, or 45% of ωB97M-V's value. They share the structures and the model of the water, whose errors aren't in that spread."}, {"model": "with no outer waters", "equation": "[AsO₂(H₃SiO₄)(OH)]⁻ + H₄SiO₄ ⇌ [AsO₂(H₃SiO₄)₂]⁻ + H₂O", "known_error": "We found too few measured constants of this sort to check it. As a rough guide, this is the check of our binding constants. Against 553 binding constants that were measured, or follow from measured constants, ωB97M-V's values with no outer waters were 9.3 powers of ten off on average (185% of their mean size), with a mean error of +9.3.", "log₁₀ K of exchange": {"ωB97M-V": -1.0, "PBE0-D3(BJ)": -0.5, "r²SCAN-D4": -0.7, "LC-ωPBE-D3(BJ)": -0.6, "CCSD(T)": -1.1}, "agreement": "The 5 methods agree in sign, and span 0.6, or 60% of ωB97M-V's value. They share the structures and the model of the water, whose errors aren't in that spread.", "in_another_continuum": {"ωB97M-V in C-PCM": 0.5}, "repeats": {"ωB97M-V": -0.98, "ωB97M-V/def2-QZVPPD": -1.07, "ωB97M-V by Psi4": -1.02}}], "free_energy's_parts_kJ_per_mol": {"ωB97M-V energy in a vacuum": -63.6, "ωB97M-V SMD solvation": 37.9, "B3LYP-D4 nuclear motion, with spin and symmetry": 31.3, "total with no outer waters": 5.6, "ωB97M-V change to the model with outer waters": 13.1, "total with 12 outer waters": 18.8}, "species": [{"species": "[AsO₂(H₃SiO₄)(OH)]⁻", "spin": "singlet", "coordination_number": 4, "shape": "tetrahedral", "bonds_to_the_centre": [{"donor": "O of H₃SiO₄", "B3LYP-D4_lengths_Å": [1.787], "ωB97M-V_bond_orders": [0.65]}, {"donor": "O", "B3LYP-D4_lengths_Å": [1.648, 1.668], "ωB97M-V_bond_orders": [1.15, 1.06]}, {"donor": "OH", "B3LYP-D4_lengths_Å": [1.773], "ωB97M-V_bond_orders": [0.71]}], "ωB97M-V_charges_e": {"As": 2.13, "H₃SiO₄": -0.57, "OH": -0.43, "O, on average": -1.06}, "the_ligands'_movable_protons_are_on": {"O": 3}, "most_positive_proton": {"on": "O", "ωB97M-V_charge_e": 0.427, "B3LYP-D4_bond_length_Å": 0.969}, "ωB97M-V_levels_eV": {"highest filled": -10.446, "lowest empty": 0.557}, "ωB97M-V_dipole_D": 8.05, "ωB97M-V_SMD_solvation_energy_kJ_per_mol": -310.4, "CCSD_T1_diagnostic": 0.0145, "B3LYP-D4_zero_point_energy_kJ_per_mol": 177.0, "symmetry_number": 1, "searched": {"relaxations by the learned potential": 220, "constitutions ranked by DFT": 20, "forms that DFT began to relax": 9}, "other_forms": [{"form": "[As(H₃SiO₄)(OH)₅]⁻", "spin": "singlet", "shape": "octahedral", "donors": {"O of H₃SiO₄": 1, "OH": 5}, "the_ligands'_movable_protons_are_on": {"O": 3}, "free_energy_above_it_with_no_outer_waters_kJ_per_mol": {"ωB97M-V": 35.6, "PBE0-D3(BJ)": 42.9, "r²SCAN-D4": 28.7, "LC-ωPBE-D3(BJ)": 42.3}}], "forms_compared_with_outer_waters": {"about": "Each is from its own search, and as DFT left it. Their free energies are by ωB97M-V and the learned potential's vibrations, and are unsure by about 10 kJ/mol. ", "forms": [{"form": "[AsO₂(H₃SiO₄)(OH)]⁻", "spin": "singlet", "shape": "tetrahedral", "donors": {"O of H₃SiO₄": 1, "OH": 1, "O": 2}, "the_ligands'_movable_protons_are_on": {"O": 3}, "free_energy_kJ_per_mol": 0}, {"form": "[As(H₃SiO₄)(OH)₅]⁻", "spin": "singlet", "shape": "octahedral", "donors": {"O of H₃SiO₄": 1, "OH": 5}, "the_ligands'_movable_protons_are_on": {"O": 3}, "free_energy_kJ_per_mol": 39}]}, "its_clusters_with_outer_waters": [{"hydrogen_bonds_given_to_the_outer_waters": 4, "hydrogen_bonds_taken_from_them": 8, "ωB97M-V_charge_on_them_e": -0.11, "B3LYP-D4_bonds_to_the_centre_Å": {"O of H₃SiO₄": [1.758], "O": [1.662, 1.667], "OH": [1.753]}, "ωB97M-V_chemical_potential_less_that_with_no_outer_waters_kJ_per_mol": -15.2}]}, {"species": "H₄SiO₄", "spin": "singlet", "the_ligands'_movable_protons_are_on": {"O": 4}, "most_positive_proton": {"on": "O", "ωB97M-V_charge_e": 0.428, "B3LYP-D4_bond_length_Å": 0.969}, "ωB97M-V_most_negative_donor's_charge_e": -0.92, "ωB97M-V_levels_eV": {"highest filled": -11.719, "lowest empty": 0.585}, "ωB97M-V_dipole_D": 0.04, "ωB97M-V_SMD_solvation_energy_kJ_per_mol": -61.8, "CCSD_T1_diagnostic": 0.011, "B3LYP-D4_zero_point_energy_kJ_per_mol": 146.7, "symmetry_number": 2, "searched": {"relaxations by the learned potential": 176, "constitutions ranked by DFT": 1, "forms that DFT began to relax": 5}, "its_clusters_with_outer_waters": [{"hydrogen_bonds_given_to_the_outer_waters": 4, "hydrogen_bonds_taken_from_them": 5, "ωB97M-V_charge_on_them_e": 0.13, "ωB97M-V_chemical_potential_less_that_with_no_outer_waters_kJ_per_mol": 3.9}, {"hydrogen_bonds_given_to_the_outer_waters": 4, "hydrogen_bonds_taken_from_them": 5, "ωB97M-V_charge_on_them_e": 0.13, "ωB97M-V_chemical_potential_less_that_with_no_outer_waters_kJ_per_mol": 3.7}, {"hydrogen_bonds_given_to_the_outer_waters": 4, "hydrogen_bonds_taken_from_them": 5, "ωB97M-V_charge_on_them_e": 0.12, "ωB97M-V_chemical_potential_less_that_with_no_outer_waters_kJ_per_mol": 6.5}]}, {"species": "[AsO₂(H₃SiO₄)₂]⁻", "spin": "singlet", "coordination_number": 4, "shape": "tetrahedral", "bonds_to_the_centre": [{"donor": "O of H₃SiO₄", "B3LYP-D4_lengths_Å": [1.771, 1.781], "ωB97M-V_bond_orders": [0.67, 0.65]}, {"donor": "O", "B3LYP-D4_lengths_Å": [1.64, 1.674], "ωB97M-V_bond_orders": [1.19, 1.03]}], "ωB97M-V_charges_e": {"As": 2.13, "H₃SiO₄, on average": -0.54, "O, on average": -1.03}, "the_ligands'_movable_protons_are_on": {"O": 6}, "most_positive_proton": {"on": "O", "ωB97M-V_charge_e": 0.433, "B3LYP-D4_bond_length_Å": 0.97}, "ωB97M-V_levels_eV": {"highest filled": -10.672, "lowest empty": 0.483}, "ωB97M-V_dipole_D": 10.36, "ωB97M-V_SMD_solvation_energy_kJ_per_mol": -303.5, "CCSD_T1_diagnostic": 0.0138, "B3LYP-D4_zero_point_energy_kJ_per_mol": 270.3, "symmetry_number": 2, "searched": {"relaxations by the learned potential": 308, "constitutions ranked by DFT": 21, "forms that DFT began to relax": 9}, "other_forms": [{"form": "[AsO(H₃SiO₄)₂(OH)₂]⁻", "spin": "singlet", "shape": "trigonal bipyramidal", "donors": {"O of H₃SiO₄": 2, "O": 1, "OH": 2}, "the_ligands'_movable_protons_are_on": {"O": 6}, "free_energy_above_it_with_no_outer_waters_kJ_per_mol": {"ωB97M-V": 25.8, "PBE0-D3(BJ)": 28.2, "r²SCAN-D4": 22.7, "LC-ωPBE-D3(BJ)": 28.2}}], "B3LYP-D4_harmonic_wavenumbers_cm⁻¹": "28 44 72 121 149 154 173 198 205 216 241 252 258 276 290 311 313 320 340 353 385 397 408 420 566 575 608 632 635 793 802 806 810 821 858 886 908 912 917 937 949 955 1064 1076 1112 3378 3400 3468 3790 3803 3810", "B3LYP-D4_atoms_Å": "As 0.000 0.000 0.000; O 1.093 -1.255 0.604; Si 1.194 -1.901 2.127; O -0.297 -1.838 2.788; O 1.630 -3.467 2.056; O 2.322 -1.098 2.986; O -0.820 2.214 2.428; Si 0.720 2.315 1.912; O 0.891 1.451 0.525; O 1.034 3.895 1.693; O 1.805 1.629 2.945; O -1.363 -0.063 0.970; O -0.038 -0.048 -1.639; H 1.954 4.193 1.622; H 2.563 -3.697 1.933; H 1.918 2.005 3.833; H 2.233 -0.118 3.023; H -0.916 -1.252 2.285; H -1.281 1.422 2.054", "its_clusters_with_outer_waters": [{"hydrogen_bonds_given_to_the_outer_waters": 5, "hydrogen_bonds_taken_from_them": 10, "ωB97M-V_charge_on_them_e": -0.07, "B3LYP-D4_bonds_to_the_centre_Å": {"O of H₃SiO₄": [1.745, 1.76], "O": [1.655, 1.664]}, "ωB97M-V_chemical_potential_less_that_with_no_outer_waters_kJ_per_mol": -6.4}], "the_first_cluster's_B3LYP-D4_atoms_Å": "As 0.000 0.000 0.000; O 0.918 -1.166 0.945; Si 1.543 -1.207 2.466; O 0.335 -1.012 3.552; O 2.289 -2.645 2.568; O 2.649 -0.025 2.708; O -0.990 2.776 2.492; Si 0.471 2.707 1.786; O 0.574 1.503 0.675; O 0.816 4.103 1.026; O 1.599 2.360 2.921; O -1.620 -0.218 0.309; O 0.539 -0.086 -1.562; H 1.731 4.115 0.632; H 2.718 -2.868 3.452; H 1.482 2.627 3.882; H 2.290 0.897 2.870; H -0.604 -1.245 3.252; H -1.804 2.540 1.951; O -2.070 -1.470 2.648; H -1.970 -1.003 1.773; H -2.698 -0.931 3.153; O 3.341 -2.977 4.970; H 2.551 -2.707 5.495; H 3.912 -2.173 4.952; O -1.393 0.380 -3.463; H -1.738 1.265 -3.271; H -0.723 0.218 -2.755; O 1.161 2.864 5.469; H 1.831 2.448 6.034; H 0.395 2.235 5.458; O 4.712 -0.596 4.524; H 4.026 -0.303 3.883; H 4.666 0.047 5.248; O 0.939 -2.095 6.074; H 1.025 -1.367 6.709; H 0.638 -1.670 5.241; O -0.919 1.211 4.867; H -1.101 1.759 4.074; H -0.419 0.451 4.505; O 3.862 1.106 0.338; H 4.809 0.905 0.323; H 3.526 0.672 1.148; O 1.269 -4.835 1.163; H 1.641 -4.092 1.686; H 1.347 -5.606 1.744; O -2.996 1.990 0.984; H -2.554 1.149 0.688; H -3.771 1.709 1.492; O 3.328 3.806 0.081; H 3.962 4.276 0.644; H 3.546 2.848 0.196; O 1.674 2.221 -2.555; H 1.324 2.262 -3.457; H 1.271 1.405 -2.175"}], "run_times": ["a search by a learned potential (OrbMol-v2, with a cheap continuum), with single points and forces by B3LYP-D4 in C-PCM water in PySCF, 2 runs (19 to 25 atoms): 384 to 657 s each on 16 vCPUs (AMD EPYC).", "relaxation of the likeliest forms by B3LYP-D4 in C-PCM water, in PySCF (19 atoms): 407 s on 8 vCPUs (AMD EPYC).", "a search by a learned potential (OrbMol-v2, with a cheap continuum), with single points by B3LYP-D4 in C-PCM water in PySCF, 2 runs (3 to 9 atoms): 18 to 60 s each on 8 vCPUs (AMD EPYC).", "relaxation of the likeliest forms by B3LYP-D4 in C-PCM water, in PySCF, 2 runs (3 to 9 atoms): 17 to 154 s each on 4 vCPUs (AMD EPYC).", "vibrations by B3LYP-D4 in C-PCM water, in PySCF, 2 runs (3 to 9 atoms): 5 to 172 s each on 4 vCPUs (AMD EPYC).", "def2-TZVPD single points in PySCF, in four functionals in SMD water, and in ωB97M-V also in C-PCM and a vacuum, 11 runs (3 to 19 atoms): 11 to 997 s each on 4 vCPUs (AMD EPYC, Intel Xeon).", "vibrations by B3LYP-D4 in C-PCM water, in PySCF, 4 runs (13 to 22 atoms): 184 to 706 s each on 16 vCPUs (AMD EPYC, Intel Xeon).", "a search of outer waters by a learned potential (OrbMol-v2, with a cheap continuum), 6 runs (45 to 55 atoms): 722 to 1,196 s each on 32 vCPUs (AMD EPYC).", "relaxation with outer waters by B3LYP-D4 in C-PCM water, in PySCF, 5 runs (45 to 55 atoms): 342 to 1,146 s each on 16 vCPUs (AMD EPYC).", "def2-TZVPD single points in PySCF, in three functionals in SMD water, 4 runs (45 to 49 atoms): 561 to 1,148 s each on 16 vCPUs (AMD EPYC, Intel Xeon).", "def2-TZVPD single points in PySCF, in three functionals in SMD water, 2 runs (55 atoms): 758 to 1,143 s each on 32 vCPUs (AMD EPYC, Intel Xeon).", "vibrations with outer waters by B3LYP-D4 in C-PCM water, in PySCF, 8 runs (45 to 55 atoms): 1,294 to 2,515 s each on 32 vCPUs (AMD EPYC, Intel Xeon).", "relaxation of the likeliest forms by B3LYP-D4 in C-PCM water, in PySCF (25 atoms): 943 s on 16 vCPUs (AMD EPYC).", "def2-TZVPD single points in PySCF, in four functionals in SMD water, and in ωB97M-V also in C-PCM and a vacuum (22 atoms): 722 s on 8 vCPUs (Intel Xeon).", "a search for forms with more bound waters by a learned potential (OrbMol-v2, with a cheap continuum), with single points by B3LYP-D4 in C-PCM water in PySCF (25 atoms): 99 s on 8 vCPUs (AMD EPYC).", "relaxation with outer waters by B3LYP-D4 in C-PCM water, in PySCF (55 atoms): 1,379 s on 32 vCPUs (AMD EPYC).", "ωB97M-V/def2-QZVPPD single point in SMD water, in PySCF (13 atoms): 154 s on 8 vCPUs (Intel Xeon).", "ωB97M-V/def2-QZVPPD single point in SMD water, in PySCF, 2 runs (3 to 9 atoms): 8 to 36 s each on 4 vCPUs (AMD EPYC).", "ωB97M-V/def2-QZVPPD single point in SMD water, in PySCF (19 atoms): 172 s on 16 vCPUs (AMD EPYC)."]}